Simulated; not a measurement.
{"formula": "SeF", "space_group": "P1", "property": "spin–orbit splittings at the band edges", "method": {"name": "r²SCAN with spin–orbit coupling", "program": "dft", "known_error": "In our tests on 11 semiconductors with no atom heavier than tellurium, r²SCAN's split-off energies were typically 5% under the measured ones (in Carrier and Wei, arXiv:cond-mat/0403409), while its gaps are usually too narrow, and its spin splittings have had only one test against measurement (Sakano et al., arXiv:1205.3005)."}, "notes": ["The bands, and so the gap, were made self-consistent with spin–orbit coupling, with no atom moved.", "Coordinates of k are in the reciprocal axes of the conventional cell.", "The remaining notes are on the crystal's structure and ground state.", "The gap of a halide in r²SCAN+rVV10 is typically 25 to 35% too narrow, by our tests."], "structure": {"cell": {"a": 4.804, "b": 5.07, "c": 7.655, "alpha": 99.57, "beta": 88.65, "gamma": 112.57}, "sites": [["Se", "1a", 0, 0, 0], ["Se", "1a", 0.1944, 0.5827, 0.5298], ["Se", "1a", 0.4647, 0.389, 0.3238], ["Se", "1a", 0.7128, 0.2199, 0.511], ["F", "1a", 0.3394, 0.1681, 0.8889], ["F", "1a", 0.6199, 0.874, 0.0803], ["F", "1a", 0.8264, 0.8786, 0.7907], ["F", "1a", 0.975, 0.3341, 0.0314]], "relaxed_in": "r²SCAN+rVV10", "starting_structure": "a calculated one from the Alexandria database"}, "values": {"r²SCAN_gap_without_the_coupling_eV": 1.69, "r²SCAN_gap_with_the_coupling_eV": 1.59, "valence_top_at": "near k = (0.26, −0.62, 0.31)", "conduction_bottom_at": "near k = (0.46, 0.05, −0.34)", "valence_spin_splitting_meV": 170, "conduction_spin_splitting_meV": 36, "conduction_spin_splitting_coefficient_α_eV_Å": 0.31}, "ground_state": {"method": "r²SCAN+rVV10", "program": "dft", "energy_above_hull_meV_per_atom": 52, "magnetic_order": "none"}, "notes_on_the_results": {"notes": ["Without the coupling, neither edge is a threefold level that lies clear of the other bands, so no split-off energy is given.", "Spins at the valence edge: the band's two branches lie 175 meV apart, with their spins roughly along [1 0 0]. The edge is a valley away from the k-points at which time reversal makes them meet, so it has no linear coefficient. Of such points the band comes nearest to the edge at the zone-boundary point k = (0.5, 0, −0.5), 172 meV lower, near which its branches part by 2αk, with α of 0.35 eV Å roughly along [1 −3 0], 0.20 roughly along [2 1 0], and next to nothing at right angles to both.", "Spins at the conduction edge: the band's two branches lie 36 meV apart. The edge lies 0.154 Å⁻¹ from the zone-boundary point k = (0.5, 0, −0.5), where time reversal makes them meet, and 8.6 meV lower than the band there. Near that point they part by 2αk, with a linear coefficient α of 0.31 eV Å roughly along [1 −3 0], 0.09 roughly along [3 2 1], and next to nothing at right angles to both. The edge's offset is partly in a direction with less splitting, and parts the levels only as 0.061 Å⁻¹ would at the largest α. The spins keep mostly to one axis, roughly along [3 −1 −1]. Their component along it makes up 93% of their squared length, with each direction of k weighted by its splitting squared. Rashba's pattern makes up 27% of the spins' squared length, with the same weights.", "The remaining notes are on the crystal's structure and ground state.", "Another structure of this formula, one from Alexandria in space group P1 too but with its atoms arranged differently, lies 19 meV per atom below the crystal."]}, "run_times": {"this_property": ["r²SCAN single point (8 atoms, 75 k-points): 11 s on 4 vCPUs (AMD EPYC).", "r²SCAN single point (8 atoms, 252 k-points): 10 s on 16 vCPUs (AMD EPYC).", "r²SCAN single point with band energies (8 atoms, 75 k-points, bands at 204 k-points): 14 s on 16 vCPUs (AMD EPYC).", "r²SCAN single point with band energies, 5 runs (8 atoms, 75 k-points): from 12 s (bands at 15 k-points) to 17 s (bands at 45 k-points) on 4 vCPUs (AMD EPYC), summing to 69 s.", "r²SCAN+SOC single point with band energies (8 atoms, 75 k-points, with a search for the band edges over many further k-points): 30 s on 16 vCPUs (AMD EPYC).", "Together these used 20 vCPU-minutes."]}}